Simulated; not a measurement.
{"formula": "CaLa2S2F4", "space_group": "I4/mmm", "property": "phonon spectrum", "method": {"name": "harmonic phonons by finite displacements in r²SCAN", "program": "The DFT code for the forces and phonopy 4.13 for the interpolation, with our own scripts for the force constants and sums", "known_error": "In our tests of r²SCAN on insulators without moments, the highest optical frequency at Γ, without any longitudinal shift, was typically 1.3% from the measured one (91 crystals) and the entropy at 298 K 1.2% (62), with nine in ten within about 6 and 4%, but one soft polar mode was 30% too low."}, "notes": ["The force constants are from frozen waves at 10 distinct wavevectors, on a superlattice that is at least 11 Å across.", "The LO–TO splitting is from Born charges and ε∞ found by perturbation theory with r²SCAN.", "The optical frequencies at Γ are without the shift of the longitudinal modes.", "The sums over the modes are given whether or not the crystal survives to each temperature, and leave out anharmonicity and thermal expansion.", "An instability between the calculated wavevectors could be missed, as could a weak one to a uniform strain.", "The Debye temperature is that of a Debye spectrum with the same mean frequency, and can lie far from the usual one, which rests on the sound waves.", "The dispersion's lines are in the reciprocal axes of the conventional cell, and run from Γ up to the wave that doubles the primitive cell. At ζ = 0 the longitudinal modes have their shift for that direction.", "Wavevectors q are in the reciprocal axes of the conventional cell.", "The remaining notes are on the crystal's structure and ground state.", "The gap in r²SCAN is typically 20 to 30% too narrow, by our tests."], "structure": {"cell": {"a": 3.995, "c": 19.458}, "sites": [["Ca", "2a", 0, 0, 0], ["La", "4e", 0, 0, 0.3482], ["S", "4e", 0, 0, 0.1956], ["F", "8g", 0, 0.5, 0.0675]], "relaxed_in": "r²SCAN", "starting_structure": "a calculated one, made by putting other elements into a structure from the Materials Project or the Crystallography Open Database and relaxing it with the learned potential PET-OMat"}, "values": {"has_imaginary_modes": false, "highest_frequency_cm-1": 425, "optical_frequencies_at_gamma_cm-1": [72, 72, 124, 124, 140, 167, 167, 192, 195, 202, 202, 212, 221, 221, 232, 232, 252, 291, 291, 297, 297, 308, 331, 401], "highest_longitudinal_frequency_at_gamma_cm-1": 424, "frequencies_at_zone_boundary_cm-1": {"q = (0, 0, 1)": [43, 43, 53, 53, 88, 90, 126, 126, 167, 167, 194, 202, 202, 221, 221, 222, 232, 232, 253, 291, 291, 291, 298, 298, 308, 400, 425], "q = (1/2, 1/2, 0)": [93, 96, 98, 126, 127, 132, 136, 142, 158, 187, 191, 203, 206, 212, 222, 223, 232, 250, 253, 254, 260, 292, 316, 319, 319, 323, 362], "q = (1/2, 0, 1/2)": [94, 96, 97, 104, 140, 148, 165, 175, 180, 198, 204, 206, 211, 217, 221, 225, 228, 246, 254, 270, 281, 286, 303, 313, 331, 335, 354]}, "dispersion_cm-1": {"(ζ, 0, 0)": {"ζ = 0": [0, 0, 0, 72, 72, 125, 128, 140, 167, 167, 192, 195, 202, 212, 214, 221, 232, 232, 252, 291, 291, 296, 297, 308, 331, 361, 401], "ζ = 1/2": [95, 96, 97, 102, 141, 148, 163, 174, 185, 197, 201, 204, 215, 217, 220, 225, 227, 247, 253, 270, 281, 284, 308, 309, 331, 335, 354], "ζ = 1": [43, 43, 53, 53, 88, 90, 126, 126, 167, 167, 194, 202, 202, 221, 221, 222, 232, 232, 253, 291, 291, 291, 298, 298, 308, 400, 425]}, "(ζ, ζ, 0)": {"ζ = 0": [0, 0, 0, 72, 72, 125, 128, 140, 167, 167, 192, 195, 202, 212, 214, 221, 232, 232, 252, 291, 291, 296, 297, 308, 331, 361, 401], "ζ = 1/4": [77, 85, 107, 108, 122, 141, 148, 153, 187, 191, 193, 197, 203, 210, 219, 226, 238, 243, 254, 254, 258, 304, 308, 314, 320, 335, 380], "ζ = 1/2": [93, 96, 98, 126, 127, 132, 136, 142, 158, 187, 191, 203, 206, 212, 222, 223, 232, 250, 253, 254, 260, 292, 316, 319, 319, 323, 362]}, "(0, 0, ζ)": {"ζ = 0": [0, 0, 0, 72, 72, 125, 125, 140, 167, 167, 195, 202, 202, 211, 221, 221, 232, 232, 252, 291, 291, 292, 297, 297, 308, 401, 424], "ζ = 1/2": [25, 25, 46, 65, 65, 124, 125, 125, 167, 167, 194, 202, 202, 217, 221, 221, 232, 232, 253, 291, 291, 291, 297, 297, 308, 401, 425], "ζ = 1": [43, 43, 53, 53, 88, 90, 126, 126, 167, 167, 194, 202, 202, 221, 221, 222, 232, 232, 253, 291, 291, 291, 298, 298, 308, 400, 425]}}, "density_of_states": {"bin_width_cm-1": 25, "percent_of_modes": [0, 1, 2, 8, 5, 9, 7, 11, 14, 11, 8, 6, 11, 4, 3, 2, 0]}, "mean_frequency_cm-1": 214, "mean_frequency_by_element_cm-1": {"Ca": 207, "La": 127, "S": 231, "F": 250}, "debye_temperature_of_the_mean_frequency_K": 410, "widest_gap_cm-1": 0, "zero_point_energy_meV_per_atom": 39.7, "vibrational_free_energy_meV_per_atom": {"50 K": 39, "100 K": 37, "200 K": 23, "298 K": 0, "600 K": -115, "1000 K": -326}, "vibrational_entropy_J_per_K_mol_atoms": {"50 K": 1.7, "100 K": 7.3, "200 K": 18.9, "298 K": 27.5, "600 K": 44.1, "1000 K": 56.6}, "isochoric_heat_capacity_J_per_K_mol_atoms": {"50 K": 4.3, "100 K": 12.5, "200 K": 20.3, "298 K": 22.6, "600 K": 24.3, "1000 K": 24.7}, "isochoric_specific_heat_at_298_K_J_per_g_K": 0.445, "mean_on_site_force_constant_N_per_m": {"Ca": 111, "La": 155, "S": 107, "F": 76}, "rms_displacement_along_one_axis_at_298_K_Å": {"Ca": 0.083, "La": 0.073, "S": 0.081, "F": 0.1}, "rms_displacement_along_one_axis_at_0_K_Å": {"Ca": 0.048, "La": 0.033, "S": 0.05, "F": 0.063}, "rms_displacement_by_axis_at_298_K_Å": {"Ca": {"c": 0.087, "perpendicular to c": 0.081}, "La": {"c": 0.078, "perpendicular to c": 0.07}, "S": {"c": 0.084, "perpendicular to c": 0.08}, "F": {"c": 0.094, "perpendicular to c": 0.103}}}, "ground_state": {"method": "r²SCAN", "program": "dft", "energy_above_hull_meV_per_atom": 5, "magnetic_order": "none"}, "notes_on_the_results": {"notes": ["The zone's boundary is listed only where a wave doubles the cell. The softest mode there has 74% of its kinetic energy on La and 17% on S, and moves the atoms mostly perpendicular to c.", "The spectrum has no gap wider than 6 cm⁻¹."]}, "run_times": {"this_property": ["r²SCAN single point (9 atoms, 256 k-points): 14 s on 4 vCPUs (AMD EPYC).", "r²SCAN single point, 55 runs: from 9 s (9 atoms, 256 k-points) to 50 s (36 atoms, 64 k-points) on 16 vCPUs (AMD EPYC), summing to 29 min.", "r²SCAN DFPT permittivity and Born charges with their ground state (9 atoms, 100 k-points, further k-points of its own for the field's response): 6 s on 16 vCPUs (AMD EPYC).", "phonopy, phonon spectrum and thermal properties from given force constants (9 atoms): 3 s on 4 vCPUs (AMD EPYC).", "phonopy, phonon density of states from given force constants (9 atoms): 3 s on 4 vCPUs (AMD EPYC).", "phonopy, phonon dispersion from given force constants (9 atoms): 2 s on 4 vCPUs (AMD EPYC).", "Together these used 7.8 vCPU-hours."]}}